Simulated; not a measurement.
{"subject": "Diffusion of Mo along the coincidence interface of Ru(0001) with Al-terminated α-Al2O3(0001)", "series": ["Solutes and the host's own atoms diffusing along the coincidence interface of Ru(0001) with Al-terminated α-Al2O3(0001), in which the moving element changes", "Diffusion of Mo along interfaces of Ru (hcp), in which the liner or cap changes"], "method": "Plane-wave PAW r²SCAN, at a cutoff of 540 eV, with no spin–orbit coupling, zero-point energy, tunnelling or entropy. The periodic cell has 164 sites and one defect, 9.4 Å from its images. Its size is fixed, as are the atoms at its second interface, 14.9 Å away through the Ru and 9.7 Å on the other side. The perfect crystal's cell has 96 sites, and meshes that are about as dense. A learned potential proposed the defect's forms and the hops between them, some of several atoms at once, from 4.5 Å into the Ru, where heights are negative, to 1.0 Å beyond the interface. The guest wasn't tried on the sites of the Al2O3 or inside that, where it may lie lower. An optimiser of ours then relaxed on r²SCAN's forces the forms that might be lowest, and the forms and saddles of the lowest routes, aiming at 0.03 eV/Å, on 6 k-points and with a Gaussian smearing of 0.25 eV. Those runs had no spin. It passed by those of the host's hops that the potential, corrected by the case's DFT results, put about 0.3 eV or more under their route's top. Hops in which atoms pass from site to site in a ring round the cell were left out. Each relaxed hop was traced from end to end, in steps that move no atom by more than about 1 Å, so a short one may have no points but its ends and its top. No frequencies were calculated. Each energy is a single point on 31 k-points, with a search for lower electronic states, extrapolated from a smearing of 0.15 eV. There the program solves a few k-points and interpolates to the rest, and the search's trials take a coarser mesh. The other methods are such single points on r²SCAN's deciding structures, on 31 k-points, scaled to their own volume of Ru: PBEsol (510 eV, lengths × 0.9954) and RPBE (510 eV, lengths × 1.0116). Lengths, charges and moments are r²SCAN's. A route is a chain of hops that carries Mo on without end, at least partly along the named direction, and its migration barrier is its highest point over that defect's lowest form. A guest and its vacancy or extra atom travel together, within about half the cell's width, so routes on which they part are left out. Each activation energy counts from the lowest state in its own cell, so where the interface binds the mover it can have a higher one than the crystal and still carry more. An activation energy adds the cost of forming that defect from the lowest state of Mo in the same cell, with the host's atoms taken from or given to the perfect crystal.", "known_errors": "In random cases without a gap, a second search, twice as hard and on another potential, changed the easiest direction's value by 0.03 eV on average (2% of the mean value), and by over 0.1 eV in 4 of 32, and the other direction's by 0.02 eV on average (1% of the mean value), and by over 0.1 eV in 3 of 32. In tests, mostly of metals' grain boundaries, a new search in a cell of about twice the area changed the easiest direction's value by 0.15 eV on average (8% of the mean value), and by over 0.1 eV in 7 of 12, and the other direction's by 0.13 eV on average (6% of the mean value), and by over 0.1 eV in 3 of 11. One ordered boundary or interface at 0 K isn't a real one, which is more disordered and has many routes.", "lab_check": "This sort missed its lab check, of activation energies along wires' interfaces. Differences between liners or caps were off by 0.39 eV, or 128% of their measured size. Real liners and caps are often amorphous, and ours are crystals.", "clean_interface": {"method": "r²SCAN", "surface_cells_of_wire_and_partner": [3, 1], "angle_between_their_shortest_lattice_vectors_deg": 30.0, "wire_strain_percent": 0, "partner_principal_strains_percent": [-1.6, -1.6], "wire_thickness_A": 14.9, "partner_thickness_A": 9.7, "wire_atoms_in_a_full_layer": 12, "wire_atoms_added_at_the_interface": 0, "wires_outer_layers": [{"atoms": 12, "spacing_from_the_partners_first_layer_A": 1.98}], "pairs_across_the_interface": {"Ru-Al": {"shortest_A": 2.57, "within_3.2_A": {"pairs_per_nm2": 15.8, "mean_A": 2.57}}, "Ru-O": {"shortest_A": 2.3, "within_2.54_A": {"pairs_per_nm2": 15.8, "mean_A": 2.3}}}, "work_of_separation_J_m2": 1.55, "work_of_parting_one_layer_within_the_wire_J_m2": 6.49, "found_by": "learned potentials' searches over translations and the number of the wire's atoms, with the lowest forms relaxed in r²SCAN. The orientation and termination were chosen, and the interface was kept sharp.", "works_between_the_materials": "They're of this form in a slab with the oxide's far face bare, since a second interface raises them."}, "doubts": ["Some of these results are doubtful; see the notes after them."], "in_the_perfect_crystal": [{"defect": "Mo on a site", "searched": {"PET-MAD": {"starts": 5, "forms": 1}, "r²SCAN": {"forms": 1}}, "forms": [{"form": "A", "Mo": {"neighbours_A": {"Ru": [2.65, 2.65, 2.65, 2.65, 2.65, 2.65, 2.72, 2.72, 2.72, 2.72, 2.72, 2.72]}, "next_atom_beyond_those_A": 3.78, "Voronoi_volume_A3": 13.7, "from_the_nearest_Ru_site_A": 0.0, "Bader_charge_e": 0.85}, "over_the_lowest_form_eV": {"r²SCAN": 0.0}}], "lowest_form_over_the_lowest_state_of_Mo_here_eV": {"r²SCAN": 0.0, "PBEsol": 0.0, "RPBE": 0.0}}, {"defect": "Mo in place of Ru, with one Ru vacancy", "searched": {"PET-MAD": {"starts": 40, "forms": 15, "paths": 56}, "r²SCAN": {"forms": 11, "paths": 4, "further_tops_looked_at": 10}}, "forms": [{"form": "A", "Mo": {"neighbours_A": {"Ru": [2.64, 2.65, 2.65, 2.66, 2.67, 2.68, 2.69, 2.71, 2.71, 2.72, 2.73, 2.73]}, "next_atom_beyond_those_A": 3.76, "Voronoi_volume_A3": 13.7, "from_the_nearest_Ru_site_A": 0.03, "Bader_charge_e": 0.86}, "emptiest_Ru_site_before_it_was_emptied": {"neighbours_A": {"Ru": [2.64, 2.64, 2.64, 2.64, 2.64, 2.64, 2.7, 2.7, 2.7, 2.7, 2.7, 2.7]}, "next_atom_beyond_those_A": 3.78, "Voronoi_volume_A3": 13.5}, "nearest_atom_to_that_site_now_A": 2.59, "Mo_to_that_A": 5.02, "over_the_lowest_form_eV": {"r²SCAN": 0.0}}, {"form": "B", "Mo": {"neighbours_A": {"Ru": [2.65, 2.65, 2.65, 2.65, 2.65, 2.65, 2.72, 2.72, 2.72, 2.72, 2.74, 2.74]}, "next_atom_beyond_those_A": 3.77, "Voronoi_volume_A3": 13.7, "from_the_nearest_Ru_site_A": 0.0, "Bader_charge_e": 0.87}, "emptiest_Ru_site_before_it_was_emptied": {"neighbours_A": {"Ru": [2.64, 2.64, 2.64, 2.64, 2.64, 2.64, 2.7, 2.7, 2.7, 2.7, 2.7, 2.7]}, "next_atom_beyond_those_A": 3.78, "Voronoi_volume_A3": 13.5}, "nearest_atom_to_that_site_now_A": 2.61, "Mo_to_that_A": 5.41, "over_the_lowest_form_eV": {"r²SCAN": 0.0}}, {"form": "C", "Mo": {"neighbours_A": {"Ru": [2.62, 2.62, 2.63, 2.63, 2.68, 2.69, 2.69, 2.72, 2.72, 2.78, 2.78]}, "next_atom_beyond_those_A": 3.71, "Voronoi_volume_A3": 14.9, "from_the_nearest_Ru_site_A": 0.09, "Bader_charge_e": 0.83}, "emptiest_Ru_site_before_it_was_emptied": {"neighbours_A": {"Ru": [2.64, 2.64, 2.64, 2.64, 2.64, 2.64, 2.7, 2.7, 2.7, 2.7, 2.7, 2.7]}, "next_atom_beyond_those_A": 3.78, "Voronoi_volume_A3": 13.5}, "nearest_atom_to_that_site_now_A": 2.55, "Mo_to_that_A": 2.55, "over_the_lowest_form_eV": {"r²SCAN": 0.02}}, {"form": "D", "Mo": {"neighbours_A": {"Ru": [2.65, 2.65, 2.65, 2.65, 2.65, 2.66, 2.71, 2.72, 2.72, 2.72, 2.72, 2.76]}, "next_atom_beyond_those_A": 3.77, "Voronoi_volume_A3": 13.7, "from_the_nearest_Ru_site_A": 0.0, "Bader_charge_e": 0.85}, "emptiest_Ru_site_before_it_was_emptied": {"neighbours_A": {"Ru": [2.64, 2.64, 2.64, 2.64, 2.64, 2.64, 2.7, 2.7, 2.7, 2.7, 2.7, 2.7]}, "next_atom_beyond_those_A": 3.78, "Voronoi_volume_A3": 13.5}, "nearest_atom_to_that_site_now_A": 2.6, "Mo_to_that_A": 4.65, "over_the_lowest_form_eV": {"r²SCAN": 0.07}}, {"form": "E", "Mo": {"neighbours_A": {"Ru": [2.65, 2.65, 2.65, 2.65, 2.65, 2.65, 2.72, 2.72, 2.72, 2.72, 2.73, 2.73]}, "next_atom_beyond_those_A": 3.78, "Voronoi_volume_A3": 13.7, "from_the_nearest_Ru_site_A": 0.0, "Bader_charge_e": 0.85}, "emptiest_Ru_site_before_it_was_emptied": {"neighbours_A": {"Ru": [2.64, 2.64, 2.64, 2.64, 2.64, 2.64, 2.7, 2.7, 2.7, 2.7, 2.7, 2.7]}, "next_atom_beyond_those_A": 3.78, "Voronoi_volume_A3": 13.5}, "nearest_atom_to_that_site_now_A": 2.61, "Mo_to_that_A": 6.02, "over_the_lowest_form_eV": {"r²SCAN": 0.08}}], "lowest_form_over_the_lowest_state_of_Mo_here_eV": {"r²SCAN": 2.81, "PBEsol": 3.04, "RPBE": 2.65}, "main_hops": [{"hop": 1, "between_forms": ["C", "C"], "atoms_that_move_A": [["Mo", 2.46]], "Mo_at_the_top": {"neighbours_A": {"Ru": [2.45, 2.45, 2.45, 2.45]}, "next_atom_beyond_those_A": 2.99, "Voronoi_volume_A3": 17.3, "Bader_charge_e": 0.84}, "top_over_its_two_ends_eV": {"r²SCAN": [1.59, 1.59]}, "top_over_the_lowest_form_eV": {"r²SCAN": 1.61}}, {"hop": 2, "between_forms": ["C", "D"], "atoms_that_move_A": [["Ru", 2.67]], "Ru_at_the_top": {"neighbours_A": {"Ru": [2.39, 2.44, 2.45, 2.54, 2.8, 2.81, 2.84, 2.84]}, "next_atom_beyond_those_A": 3.45, "Voronoi_volume_A3": 16.7, "Bader_charge_e": 0.08}, "top_over_its_two_ends_eV": {"r²SCAN": [2.31, 2.27]}, "top_over_the_lowest_form_eV": {"r²SCAN": 2.34}}, {"hop": 3, "between_forms": ["E", "B"], "atoms_that_move_A": [["Ru", 2.58]], "Ru_at_the_top": {"neighbours_A": {"Ru": [2.45, 2.45, 2.45, 2.45]}, "next_atom_beyond_those_A": 2.94, "Voronoi_volume_A3": 17.2, "Bader_charge_e": 0.08}, "top_over_its_two_ends_eV": {"r²SCAN": [2.3, 2.37]}, "top_over_the_lowest_form_eV": {"r²SCAN": 2.37}}, {"hop": 4, "between_forms": ["E", "D"], "atoms_that_move_A": [["Ru", 2.68]], "Ru_at_the_top": {"neighbours_A": {"Ru": [2.39, 2.44, 2.44, 2.55, 2.79, 2.81, 2.81, 2.82]}, "next_atom_beyond_those_A": 3.47, "Voronoi_volume_A3": 16.7, "Bader_charge_e": 0.09}, "top_over_its_two_ends_eV": {"r²SCAN": [2.37, 2.38]}, "top_over_the_lowest_form_eV": {"r²SCAN": 2.45}}], "lowest_route_in_any_direction": {"hops_in_a_repeat": 14, "repeat_A": 4.26, "highest_hop": 4, "migration_barrier_eV": {"r²SCAN": 2.45, "PBEsol": 2.52, "RPBE": 2.25}}}, {"defect": "Mo as an interstitial, or on a site beside an interstitial Ru atom", "not_calculated": "The learned potential put this defect's forms, and any routes that it found, over 1 eV above another's."}], "at_the_interface": [{"defect": "Mo on a site", "searched": {"PET-MAD": {"starts": 20, "forms": 4}, "r²SCAN": {"forms": 3}}, "forms": [{"form": "A", "Mo": {"height_A": -3.01, "neighbours_A": {"Ru": [2.61, 2.61, 2.61, 2.68, 2.68, 2.68, 2.72, 2.72, 2.72, 2.72, 2.72, 2.72]}, "next_atom_beyond_those_A": 3.65, "Voronoi_volume_A3": 13.6, "from_the_nearest_Ru_site_A": 0.02}, "over_the_lowest_form_eV": {"r²SCAN": 0.0}}, {"form": "B", "Mo": {"height_A": -3.03, "neighbours_A": {"Ru": [2.56, 2.56, 2.56, 2.66, 2.66, 2.66, 2.72, 2.72, 2.72, 2.72, 2.72, 2.72]}, "next_atom_beyond_those_A": 3.75, "Voronoi_volume_A3": 13.3, "from_the_nearest_Ru_site_A": 0.01}, "over_the_lowest_form_eV": {"r²SCAN": 0.04}}, {"form": "C", "Mo": {"height_A": -3.03, "neighbours_A": {"Ru": [2.57, 2.57, 2.57, 2.66, 2.66, 2.66, 2.72, 2.72, 2.72, 2.72, 2.72, 2.72]}, "next_atom_beyond_those_A": 3.75, "Voronoi_volume_A3": 13.4, "from_the_nearest_Ru_site_A": 0.01}, "over_the_lowest_form_eV": {"r²SCAN": 0.07}}], "lowest_form_over_the_lowest_state_of_Mo_here_eV": {"r²SCAN": 0.0, "PBEsol": 0.0, "RPBE": 0.0}}, {"defect": "Mo in place of Ru, with one Ru vacancy", "searched": {"PET-MAD": {"starts": 76, "forms": 71, "paths": 327}, "r²SCAN": {"forms": 8, "paths": 8, "further_tops_looked_at": 8}}, "forms": [{"form": "A", "Mo": {"height_A": -0.95, "neighbours_A": {"O": [2.18], "Ru": [2.59, 2.59, 2.6, 2.63, 2.65, 2.71, 2.74, 2.75, 2.75]}, "next_atom_beyond_those_A": 3.32, "Voronoi_volume_A3": 13.5, "from_the_nearest_Ru_site_A": 0.08}, "emptiest_Ru_site_before_it_was_emptied": {"height_A": -0.99, "neighbours_A": {"O": [2.3], "Ru": [2.56, 2.56, 2.61, 2.64, 2.64, 2.65, 2.65, 2.83, 2.83], "Al": [2.57]}, "next_atom_beyond_those_A": 3.45, "Voronoi_volume_A3": 13.2}, "nearest_atom_to_that_site_now_A": 2.27, "Mo_to_that_A": 5.3, "host_atoms_well_off_their_sites": 1, "over_the_lowest_form_eV": {"r²SCAN": 0.0}}, {"form": "B", "Mo": {"height_A": -0.95, "neighbours_A": {"O": [2.18], "Ru": [2.59, 2.59, 2.61, 2.63, 2.66, 2.72, 2.72, 2.74, 2.75]}, "next_atom_beyond_those_A": 3.31, "Voronoi_volume_A3": 13.5, "from_the_nearest_Ru_site_A": 0.08}, "emptiest_Ru_site_before_it_was_emptied": {"height_A": -0.99, "neighbours_A": {"O": [2.3], "Ru": [2.56, 2.56, 2.61, 2.64, 2.64, 2.65, 2.65, 2.83, 2.83], "Al": [2.57]}, "next_atom_beyond_those_A": 3.45, "Voronoi_volume_A3": 13.2}, "nearest_atom_to_that_site_now_A": 2.27, "Mo_to_that_A": 5.3, "host_atoms_well_off_their_sites": 1, "over_the_lowest_form_eV": {"r²SCAN": 0.02}}, {"form": "C", "Mo": {"height_A": -0.93, "neighbours_A": {"O": [2.17], "Ru": [2.6, 2.6, 2.63, 2.64, 2.68, 2.69, 2.75, 2.77]}, "next_atom_beyond_those_A": 3.31, "Voronoi_volume_A3": 14.6, "from_the_nearest_Ru_site_A": 0.11}, "emptiest_Ru_site_before_it_was_emptied": {"height_A": -0.99, "neighbours_A": {"O": [2.3], "Ru": [2.56, 2.56, 2.61, 2.64, 2.64, 2.65, 2.65, 2.83, 2.83], "Al": [2.57]}, "next_atom_beyond_those_A": 3.45, "Voronoi_volume_A3": 13.2}, "nearest_atom_to_that_site_now_A": 2.26, "Mo_to_that_A": 2.57, "host_atoms_well_off_their_sites": 1, "over_the_lowest_form_eV": {"r²SCAN": 0.1}}, {"form": "D", "Mo": {"height_A": -0.95, "neighbours_A": {"O": [2.18], "Ru": [2.58, 2.6, 2.6, 2.61, 2.68, 2.71, 2.75, 2.78]}, "next_atom_beyond_those_A": 3.33, "Voronoi_volume_A3": 14.5, "from_the_nearest_Ru_site_A": 0.05}, "emptiest_Ru_site_before_it_was_emptied": {"height_A": -0.99, "neighbours_A": {"O": [2.3], "Ru": [2.56, 2.56, 2.61, 2.64, 2.64, 2.65, 2.65, 2.83, 2.83], "Al": [2.57]}, "next_atom_beyond_those_A": 3.45, "Voronoi_volume_A3": 13.2}, "nearest_atom_to_that_site_now_A": 2.28, "Mo_to_that_A": 2.64, "host_atoms_well_off_their_sites": 1, "over_the_lowest_form_eV": {"r²SCAN": 0.1}}], "main_hops": [{"hop": 1, "between_forms": ["one that isn't listed", "B"], "atoms_that_move_A": [["Ru", 2.55]], "Ru_at_the_top": {"height_A": -0.96, "neighbours_A": {"Ru": [2.38, 2.46, 2.46, 2.75, 2.87], "O": [2.63, 2.66], "Al": [2.64]}, "next_atom_beyond_those_A": 3.24, "Voronoi_volume_A3": 16.1, "moment_muB": 1.19}, "top_over_the_lowest_form_eV": {"r²SCAN": 2.26}}, {"hop": 2, "between_forms": ["D", "B"], "atoms_that_move_A": [["Ru", 2.53]], "Ru_at_the_top": {"height_A": -0.97, "neighbours_A": {"Ru": [2.4, 2.43, 2.45, 2.76, 2.8], "O": [2.6, 2.75], "Al": [2.66]}, "next_atom_beyond_those_A": 3.23, "Voronoi_volume_A3": 16.1, "moment_muB": 1.11}, "top_over_its_two_ends_eV": {"r²SCAN": [2.19, 2.27]}, "top_over_the_lowest_form_eV": {"r²SCAN": 2.29}}, {"hop": 3, "between_forms": ["C", "D"], "atoms_that_move_A": [["Mo", 2.57], ["Al", 1.24], ["Al", 1.23]], "Mo_at_the_top": {"height_A": -0.59, "neighbours_A": {"O": [2.22, 2.24], "Ru": [2.41, 2.42, 2.59], "Al": [2.69]}, "next_atom_beyond_those_A": 2.95, "Voronoi_volume_A3": 15.5, "moment_muB": 0.65}, "top_over_its_two_ends_eV": {"r²SCAN": [2.23, 2.23]}, "top_over_the_lowest_form_eV": {"r²SCAN": 2.33}}, {"hop": 4, "between_forms": ["A", "one that isn't listed"], "atoms_that_move_A": [["Ru", 2.58]], "Ru_at_the_top": {"height_A": -1.01, "neighbours_A": {"Ru": [2.37, 2.45, 2.46, 2.73, 2.84], "Al": [2.66], "O": [2.72, 2.76]}, "next_atom_beyond_those_A": 3.29, "Voronoi_volume_A3": 16.2, "moment_muB": 1.13}, "top_over_the_lowest_form_eV": {"r²SCAN": 2.36}}], "lowest_route_along_[2-1-10]": {"hops_in_a_repeat": 13, "repeat_A": {"[2-1-10]": 4.06, "[01-10]": 2.34}, "highest_hop": 4, "migration_barrier_eV": {"r²SCAN": 2.36, "PBEsol": 2.44, "RPBE": 2.22}}, "lowest_route_along_[01-10]": {"hops_in_a_repeat": 13, "repeat_A": {"[2-1-10]": 4.06, "[01-10]": 2.34}, "highest_hop": 4, "migration_barrier_eV": {"r²SCAN": 2.36, "PBEsol": 2.44, "RPBE": 2.22}}}, {"defect": "Mo as an interstitial, or on a site beside an interstitial Ru atom", "not_calculated": "The learned potential put this defect's forms, and any routes that it found, over 1 eV above another's."}], "no_result": "These searches give no activation energy along the interface, since its energies there include the clean cell's own gain.", "notes_on_the_results": {"doubts": ["For Mo in place of Ru, with one Ru vacancy, at the interface: the final single point at its highest point along [2-1-10] is magnetic, which lowers it by 0.06 eV in r²SCAN, and it wasn't relaxed in that state.", "For Mo in place of Ru, with one Ru vacancy, at the interface: the final single point at its highest point along [01-10] is magnetic, which lowers it by 0.06 eV in r²SCAN, and it wasn't relaxed in that state."]}, "run_times": ["search for forms and paths on the learned potential PET-MAD, 16 runs (95 to 164 atoms): 2 to 3,788 s each on 8 vCPUs (AMD EPYC, Intel Xeon).", "search for forms and paths on the learned potential PET-MAD, 2 runs (163 to 165 atoms): 1,941 to 2,220 s each on 16 vCPUs (AMD EPYC, Intel Xeon).", "force constants on the learned potential PET-MAD, from which DFT's optimiser starts, 8 runs (163 to 164 atoms): 46 to 163 s each on 8 vCPUs (AMD EPYC, Intel Xeon).", "r²SCAN relaxations of forms, paths and saddles in the DFT code, 11 runs (163 to 164 atoms): 22 to 98 s each on one H100.", "r²SCAN single point, with a search for lower electronic states, in the DFT code, 13 runs (96 to 164 atoms): 34 to 79 s each on one H100.", "PBEsol stresses of the perfect crystal, for its lattice, in the DFT code (2 atoms): 13 s on 16 vCPUs (AMD EPYC).", "PBEsol single point, with a search for lower electronic states, in the DFT code, 7 runs (163 to 164 atoms): 28 to 34 s each on one H100.", "RPBE stresses of the perfect crystal, for its lattice, in the DFT code (2 atoms): 13 s on 16 vCPUs (AMD EPYC).", "RPBE single point, with a search for lower electronic states, in the DFT code, 7 runs (163 to 164 atoms): 29 to 52 s each on one H100.", "r²SCAN relaxations of forms, paths and saddles in the DFT code, 18 runs (95 to 96 atoms): 317 to 1,324 s each on 8 vCPUs (AMD EPYC, AMD EPYC 9755, Intel Xeon, Intel Xeon 6975P-C).", "PBEsol single point, with a search for lower electronic states, in the DFT code, 5 runs (95 to 96 atoms): 311 to 650 s each on 8 vCPUs (AMD EPYC, AMD EPYC 9755).", "RPBE single point, with a search for lower electronic states, in the DFT code, 5 runs (95 to 96 atoms): 413 to 755 s each on 8 vCPUs (AMD EPYC, AMD EPYC 9755, Intel Xeon).", "r²SCAN single point, with a search for lower electronic states, in the DFT code, 9 runs (95 atoms): 988 to 1,564 s each on 8 vCPUs (AMD EPYC, AMD EPYC 9755, Intel Xeon).", "r²SCAN single point, with a search for lower electronic states, in the DFT code (96 atoms): 357 s on 16 vCPUs (AMD EPYC)."]}